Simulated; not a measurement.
{"formula": "KMnBr4", "space_group": "P-1", "property": "orbital make-up of the electronic states", "method": {"name": "r²SCAN+U+rVV10 (U = 1.7 eV on Mn), with Löwdin's projections of the states", "program": "our DFT code", "known_error": "In our tests on eleven compounds of Cr to Ni, VASP's U, which acts on other orbitals than our DFT code's, gave the d states 1 to 9 points more of the valence edge, in one made the lowest empty state another band's, and moved the d states' centre up by up to 0.4 eV and the anion's p down by up to 0.6 in the five where those were compared, while another choice of orbitals often changes a share by 10 to 60% of itself."}, "notes": ["Our DFT code projects the states on free atoms' orbitals, made orthogonal by Löwdin's method, and our own script averages over energy, so counts and shares are approximate.", "A shell's centre is the mean energy of the middle 80% of its filled states, over all its element's atoms, and its marks are the means around their 10% and 90% points. Its count includes its share of the bonds, so a formally empty shell has one too.", "Energies are from the valence-band top, and states are counted down to −12 eV, or −17 for K 3p and Br 4p. A shell may have gaps between its marks, so its centre is a mean and needn't be a level. Weight in a distant band can pull a mark far out, and the centre too.", "The U lowers the filled states of the shell that it acts on and raises the empty ones, so these figures depend on its size.", "The shares of the highest filled and the lowest empty state are means over any states that are degenerate with them. Those within 0.3 eV can differ, since a flatter band nearby can outweigh that state.", "The rest of the states lies in shells that aren't named, such as most elements' outer s, or in no orbital, as between the atoms. Most metals' empty p shells aren't projected on, so their neighbours' counts and shares take in part of that weight.", "These states are calculated without spin–orbit coupling, which would split Br 4p.", "The remaining notes are on the crystal's structure and ground state.", "In our tests on five chlorides and bromides, the gap in r²SCAN with a U was up to 1.5 eV too narrow.", "r²SCAN+U+rVV10 can choose the wrong magnetic order, or give one to a crystal that really has none.", "With a U, an order of the d orbitals can distort a crystal far more than it really does."], "caution": "The crystal's structure or ground state is in some doubt; see the notes after the results.", "values": {"filled_shells": {"K 3p": {"electrons_per_atom": 6.0, "centre_eV": -12.36, "lower_mark_eV": -12.4, "upper_mark_eV": -12.3}, "Mn 3d": {"electrons_per_atom": 5.1, "centre_eV": -3.73, "lower_mark_eV": -4.4, "upper_mark_eV": -1.5}, "Br 4p": {"electrons_per_atom": 5.5, "centre_eV": -1.68, "lower_mark_eV": -3.6, "upper_mark_eV": -0.4}}, "shares_within_0.3_eV_of_the_valence_band_top_percent": {"Br 4p": 90, "Mn 3d": 9, "the rest": 1}, "shares_within_0.3_eV_of_the_conduction_band_bottom_percent": {"Br 4p": 69, "Mn 3d": 28, "the rest": 2}, "shares_of_the_highest_filled_state_percent": {"Br 4p": 85, "Mn 3d": 14, "the rest": 1}, "shares_of_the_lowest_empty_state_percent": {"Br 4p": 67, "Mn 3d": 30, "the rest": 2}}, "structure": {"cell": {"a": 6.664, "b": 7.582, "c": 8.276, "alpha": 99.39, "beta": 102.71, "gamma": 112.91}, "sites": [["K", "2i", 0.2316, 0.1224, 0.345], ["Mn", "2i", 0.3271, 0.5938, 0.1162], ["Br", "2i", 0.0104, 0.7448, 0.0105], ["Br", "2i", 0.2523, 0.583, 0.3933], ["Br", "2i", 0.3673, 0.0623, 0.7478], ["Br", "2i", 0.3887, 0.5859, 0.8289]], "relaxed_in": "r²SCAN+U+rVV10 (U = 1.7 eV on Mn)", "starting_structure": "a calculated one from the Alexandria database"}, "ground_state": {"method": "r²SCAN+U+rVV10", "program": "our DFT code", "energy_above_hull_meV_per_atom": 67, "magnetic_order": "antiferromagnetic", "kind_of_order_is_decided_in_this_method": false}, "notes_on_the_results": {"notes": ["The highest energy at which K 3p holds most of the states is −12.26 eV, and the next band begins 7.80 eV above that.", "The remaining notes are on the crystal's structure and ground state.", "The crystal's relaxation began in space group C2/c with 12 atoms in the primitive cell, and didn't keep that symmetry.", "The magnetic order is undecided, since the lowest states are too close to rank with confidence.", "The gap depends on the order: in r²SCAN+U+rVV10 and on the same k-points, another state, with a net moment of 4.0 μB per formula unit, has a gap that is 0.21 eV narrower.", "The electrons with a U may settle in several states, and this is the lowest that a search found in this cell."]}, "run_times": {"this_property": ["Our DFT code, r²SCAN+U+rVV10 single point with density of states (24 atoms, 60 k-points, 315-point k-mesh for the density of states, spin-polarised): 5.2 min on 16 vCPUs (AMD EPYC)."]}}